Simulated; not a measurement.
{"formula": "C9H6N2O3", "space_group": "P2_1/c", "property": "spin–orbit splittings at the band edges", "method": {"name": "r²SCAN with spin–orbit coupling", "program": "dft", "known_error": "In our tests on 11 semiconductors with no atom heavier than tellurium, r²SCAN's split-off energies were typically 5% under the measured ones (in Carrier and Wei, arXiv:cond-mat/0403409), while its gaps are usually too narrow, and its spin splittings have had only one test against measurement (Sakano et al., arXiv:1205.3005)."}, "notes": ["The bands, and so the gap, were made self-consistent with spin–orbit coupling, with no atom moved.", "The crystal has an inversion, which with time reversal keeps every level twofold, so no band's spins are split.", "Coordinates of k are in the reciprocal axes of the conventional cell.", "The remaining notes are on the crystal's structure and ground state.", "In a crystal of molecules, the gap in r²SCAN+rVV10 was typically 35 to 45% narrower than by G₀W₀ in our tests."], "values": {"r²SCAN_gap_without_the_coupling_eV": 2.05, "r²SCAN_gap_with_the_coupling_eV": 2.05, "valence_top_at": "Γ", "conduction_bottom_at": "zone-boundary point k = (0.5, 0, 0)", "valence_spin_splitting_meV": 0, "valence_spin_splitting_coefficient_α_eV_Å": 0, "conduction_spin_splitting_meV": 0, "conduction_spin_splitting_coefficient_α_eV_Å": 0}, "structure": {"cell": {"a": 7.829, "b": 8.707, "c": 13.123, "beta": 121.64}, "sites": [["C", "4e", 0.0047, 0.0685, 0.138], ["C", "4e", 0.0688, 0.7005, 0.4317], ["C", "4e", 0.2487, 0.6981, 0.5385], ["C", "4e", 0.2779, 0.0735, 0.0047], ["C", "4e", 0.3421, 0.5842, 0.2857], ["C", "4e", 0.3586, 0.56, 0.577], ["C", "4e", 0.3887, 0.2104, 0.0421], ["C", "4e", 0.4239, 0.7168, 0.3562], ["C", "4e", 0.4495, 0.0503, 0.8175], ["H", "4e", 0.0166, 0.1944, 0.6019], ["H", "4e", 0.1412, 0.0647, 0.2251], ["H", "4e", 0.1924, 0.5909, 0.2069], ["H", "4e", 0.311, 0.6989, 0.091], ["H", "4e", 0.338, 0.6775, 0.8311], ["H", "4e", 0.3873, 0.1532, 0.764], ["O", "4e", 0.0306, 0.1848, 0.829], ["O", "4e", 0.2046, 0.0666, 0.4977], ["O", "4e", 0.3718, 0.1057, 0.4106], ["N", "4e", 0.0961, 0.0651, 0.8963], ["N", "4e", 0.3101, 0.1447, 0.4751]], "relaxed_in": "r²SCAN+rVV10", "starting_structure": "a measured one from the Crystallography Open Database"}, "ground_state": {"method": "r²SCAN+rVV10", "program": "dft", "energy_above_hull_meV_per_atom": 487, "magnetic_order": "none"}, "notes_on_the_results": {"notes": ["Without the coupling, neither edge is a threefold level that lies clear of the other bands, so no split-off energy is given."]}, "run_times": {"this_property": ["r²SCAN single point, 2 runs (80 atoms): 19 s (60 k-points) and 25 s (12 k-points) on 16 vCPUs (Intel Xeon).", "r²SCAN single point with band energies, 2 runs (80 atoms, 12 k-points): 18 s (bands at 20 k-points) and 39 s (bands at 60 k-points) on 16 vCPUs (Intel Xeon).", "r²SCAN+SOC single point with band energies (80 atoms, 12 k-points, with a search for the band edges over many further k-points): 61 s on 16 vCPUs (Intel Xeon).", "Together these used 43 vCPU-minutes."]}}